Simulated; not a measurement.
{"formula": "PrTm3S6", "space_group": "P2_1/m", "property": "elastic stiffness", "method": {"name": "r²SCAN, from the stresses under strains of about 1% with the atoms relaxed, at 0 K", "program": "our DFT code", "known_error": "In our tests of r²SCAN on semiconductors and insulators without moments, the bulk modulus was typically 6% from the measured one (167 crystals), and the shear modulus 4%, mostly too high (57)."}, "notes": ["The constants are the independent ones, in Voigt's notation, with x along a and y in the plane of a and b.", "The first three moduli are a polycrystal's, as Hill's means of Reuss's and Voigt's bounds, and they give the sound speeds and the Debye temperature. The hydrostatic bulk modulus is a single crystal's, in the limit of zero pressure. The minimum conductivity is Cahill's estimate of what vibrations alone would carry in the same solid fully disordered, at high temperature, and isn't the crystal's.", "An elastically stable crystal can still have unstable vibrations.", "With 4f held in the core, any softening from those electrons' order or their response to a strain is left out. In our tests on 19 such crystals of trivalent lanthanides, eight of them elements, the bulk modulus was typically 4% from the measured one.", "The remaining notes are on the crystal's structure and ground state.", "Pr and Tm are calculated as trivalent, with their 4f electrons held in the core, so those moments and levels are left out. Their PAW files are pslibrary's, regenerated with an added f projector that was set by agreement with VASP.", "Tm's empty 4f level may really lie below the conduction band, and narrow the gap.", "The gap in r²SCAN is typically 20 to 30% too narrow, by our tests."], "structure": {"cell": {"a": 10.973, "b": 3.949, "c": 11.239, "beta": 108.91}, "sites": [["Pr", "2e", 0.0505, 0.25, 0.1965], ["Tm", "2e", 0.1616, 0.25, 0.5877], ["Tm", "2e", 0.4436, 0.25, 0.3333], ["Tm", "2e", 0.6792, 0.25, 0.0015], ["S", "2e", 0.121, 0.25, 0.9638], ["S", "2e", 0.3933, 0.25, 0.5571], ["S", "2e", 0.4777, 0.25, 0.1115], ["S", "2e", 0.731, 0.25, 0.7706], ["S", "2e", 0.8009, 0.25, 0.2514], ["S", "2e", 0.9182, 0.25, 0.5914]], "relaxed_in": "r²SCAN", "starting_structure": "a calculated one from the Materials Project"}, "values": {"bulk_modulus_GPa": 80.4, "shear_modulus_GPa": 39.5, "young_modulus_GPa": 102, "poisson_ratio": 0.29, "elastically_stable": true, "elastic_constants_GPa": {"C11": 133, "C12": 40.0, "C13": 58.1, "C22": 142, "C23": 54.9, "C33": 145, "C44": 42.6, "C55": 39.4, "C66": 29.7, "C15": 1.1, "C25": -1.0, "C35": -10.0, "C46": -0.9}, "density_g_per_cm3": 6.06, "hydrostatic_bulk_modulus_GPa": 80.1, "bulk_modulus_bounds_GPa": [80.1, 80.8], "shear_modulus_bounds_GPa": [38.7, 40.2], "universal_anisotropy_index": 0.21, "bulk_over_shear_modulus": 2.04, "young_moduli_along_x_y_z_GPa": [107, 119, 107], "linear_compressibilities_along_x_y_z_per_TPa": [4.68, 4.4, 3.4], "longitudinal_sound_speed_km_per_s": 4.69, "transverse_sound_speed_km_per_s": 2.55, "mean_sound_speed_km_per_s": 2.85, "debye_temperature_K": 298, "minimum_lattice_thermal_conductivity_W_per_m_K": 0.67}, "ground_state": {"method": "r²SCAN", "program": "our DFT code", "energy_above_hull_meV_per_atom": 0, "magnetic_order_without_4f_moments": "none"}, "run_times": {"this_property": ["Our DFT code, r²SCAN relaxation in a fixed cell for the elastic constants, 9 runs (20 atoms, 48 k-points): from 15 s (3 steps) to 47 s (5 steps) on 16 vCPUs (AMD EPYC), summing to 4.8 min."]}}